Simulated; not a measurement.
{"material": "PtAl2", "structure_type": "fluorite", "space_group": "Fm-3m (225)", "method": "Plane-wave PAW DFT, on a perfect, fully ordered crystal. r²SCAN, PBEsol and RPBE each relaxed it at 0 K within its space group, and searched its primitive cell for a lower electronic or magnetic state. Each keeps its own lattice. The main method is r²SCAN, whose lattice and moments any further method takes, with no such search. Spin–orbit coupling is left out unless it's named. Each film or square line is a flawless single crystal at 295 K, with the bulk's bands, and with walls that are assumed to scatter every electron diffusely. Grain boundaries, liners, surface states and confinement are left out, so the narrowest widths only show that model's limit. It's solved in the relaxation-time approximation, in which each state takes the transport time of the nearest patch of the Fermi surface in the bulk's full Boltzmann solution for scattering by phonons. A mean is over 192 evenly spread orientations, as for long grains in series.", "lab_check": "This model passed its lab check on elemental metals' films. With diffuse faces the main method differed from 16 measured rises in resistivity of thin single-crystal films, of 6 elemental metals and nearly all from one laboratory, by 39% on average (12 too low), where our limit for passing is 50%, and gave about half of the one magnet's. It differed from 12 less certain values by a factor of 1.5 on average. An earlier study of this model missed a stricter limit on more films. Lines are unchecked. No compound has a firm check.", "conventional_cell_by_method": {"r²SCAN": {"a_A": 5.9055}, "PBEsol": {"a_A": 5.8964}, "RPBE": {"a_A": 5.9806}}, "primitive_cell_in_r²SCAN": {"vectors_A": [[0.0, 2.9528, 2.9528], [2.9528, 0.0, 2.9528], [2.9528, 2.9528, 0.0]], "fractional_sites": [["Al", 0.25, 0.25, 0.25], ["Al", 0.75, 0.75, 0.75], ["Pt", 0.0, 0.0, 0.0]]}, "largest_difference_from_a_fuller_solution_on_the_Cartesian_axes_at_5_to_20_nm_percent": {"r²SCAN": 0.6, "PBEsol": 0.6, "RPBE": 0.5, "r²SCAN with spin–orbit coupling": 0.6}, "widths_nm": [2, 3, 4, 5, 7, 10, 15, 20, 30, 50], "mean_resistivity_uohm_cm": {"r²SCAN": {"bulk": 6.74, "film": [24.1, 19.0, 16.2, 14.5, 12.4, 10.8, 9.41, 8.72, 8.03, 7.48], "line": [46.1, 33.2, 26.7, 22.8, 18.2, 14.7, 12.0, 10.6, 9.27, 8.21]}, "PBEsol": {"bulk": 6.58, "film": [23.8, 18.7, 16.0, 14.3, 12.2, 10.6, 9.24, 8.55, 7.86, 7.32], "line": [45.7, 32.9, 26.4, 22.5, 18.0, 14.5, 11.8, 10.5, 9.1, 8.04]}, "RPBE": {"bulk": 7.21, "film": [25.2, 19.8, 17.0, 15.2, 13.0, 11.3, 9.94, 9.23, 8.52, 7.96], "line": [47.6, 34.4, 27.7, 23.6, 19.0, 15.4, 12.6, 11.2, 9.79, 8.7]}, "r²SCAN with spin–orbit coupling": {"bulk": 7.62, "film": [26.0, 20.5, 17.6, 15.8, 13.5, 11.8, 10.4, 9.67, 8.94, 8.38], "line": [49.2, 35.5, 28.6, 24.5, 19.6, 16.0, 13.1, 11.7, 10.2, 9.13]}}, "least_and_most_of_the_orientations_tried_in_r²SCAN_uohm_cm": {"film": {"5 nm": [12.0, 15.9], "10 nm": [9.51, 11.6], "20 nm": [8.11, 9.16]}, "line": {"5 nm": [18.6, 24.0], "10 nm": [12.9, 15.5], "20 nm": [9.85, 11.1]}}, "by_top_face_in_r²SCAN_uohm_cm": {"(001), with the current along [110]": {"film": {"5 nm": 15.6, "10 nm": 11.5, "20 nm": 9.16}, "line": {"5 nm": 23.8, "10 nm": 15.0, "20 nm": 10.7}}, "(001), with the current at right angles to [110]": {"film": {"5 nm": 15.6, "10 nm": 11.5, "20 nm": 9.16}, "line": {"5 nm": 23.7, "10 nm": 15.0, "20 nm": 10.7}}, "(110), with the current along [1-10]": {"film": {"5 nm": 12.0, "10 nm": 9.51, "20 nm": 8.11}, "line": {"5 nm": 23.7, "10 nm": 15.0, "20 nm": 10.7}}, "(110), with the current at right angles to [1-10]": {"film": {"5 nm": 13.7, "10 nm": 10.6, "20 nm": 8.76}, "line": {"5 nm": 23.5, "10 nm": 15.4, "20 nm": 11.1}}, "(111), with the current along [10-1]": {"film": {"5 nm": 15.3, "10 nm": 11.0, "20 nm": 8.73}, "line": {"5 nm": 24.0, "10 nm": 15.2, "20 nm": 10.8}}, "(111), with the current at right angles to [10-1]": {"film": {"5 nm": 15.3, "10 nm": 11.0, "20 nm": 8.73}, "line": {"5 nm": 22.6, "10 nm": 14.6, "20 nm": 10.5}}}, "mean_resistivity_of_a_10_nm_line": {"range_across_methods_as_percent_of_their_mean": 9.5, "over_copper's_in_the_same_functional": {"r²SCAN": 1.81, "PBEsol": 1.81, "RPBE": 1.77, "r²SCAN with spin–orbit coupling": 1.97}}, "mean_resistivity_of_a_5_nm_line": {"range_across_methods_as_percent_of_their_mean": 8.3, "over_copper's_in_the_same_functional": {"r²SCAN": 1.57, "PBEsol": 1.57, "RPBE": 1.53, "r²SCAN with spin–orbit coupling": 1.69}}, "run_times": ["r²SCAN relaxation of the crystal, with a search for lower electronic states, in the DFT code (3 atoms): 22 s on 16 vCPUs (AMD EPYC).", "PBEsol relaxation of the crystal, with a search for lower electronic states, in the DFT code (3 atoms): 20 s on 32 vCPUs (AMD EPYC).", "RPBE relaxation of the crystal, with a search for lower electronic states, in the DFT code (3 atoms): 20 s on 32 vCPUs (AMD EPYC).", "r²SCAN phonons and phonon-limited resistivity, in the DFT code (3 atoms): 177 s on 32 vCPUs (AMD EPYC).", "PBEsol phonons and phonon-limited resistivity, in the DFT code (3 atoms): 111 s on 32 vCPUs (AMD EPYC).", "RPBE phonons and phonon-limited resistivity, in the DFT code (3 atoms): 110 s on 32 vCPUs (AMD EPYC).", "r²SCAN with spin–orbit coupling phonons and phonon-limited resistivity, in the DFT code (3 atoms): 602 s on 32 vCPUs (AMD EPYC)."]}